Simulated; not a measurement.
{"formula": "Na2Pt(OH)6", "space_group": "P-3", "property": "electronic permittivity and Born charges", "method": {"name": "HSE06 perturbation theory, with the ions held, on the structure from r²SCAN+rVV10", "program": "dft", "known_error": "In our tests of HSE06 on 19 crystals without moments, the electronic permittivity was typically 2% from the measured one, and at worst 35% too low, but no tested crystal was molecular or hydrogen-bonded."}, "notes": ["The indices and the reflectance, at normal incidence, hold well below the gap and above the vibrations, and the polarisability is by Clausius and Mossotti's relation. A single permittivity is a mean over directions, and the single index and the reflectance follow from the mean electronic permittivity. The principal indices are listed lowest first, and the birefringence is their spread.", "Tensors have x along a and y in the plane of a and b, and a Born tensor is that of the atom at its site's listed position, with a row for each direction of the field.", "The structure's stability wasn't tested in HSE06.", "The values leave out spin–orbit coupling.", "The remaining notes are on the crystal's structure and ground state.", "In our tests on compounds of Rh, Ir, Pd, Pt or Au with oxygen or a halogen, the gap in r²SCAN+rVV10 was typically 30 to 50% narrower than HSE06's, which may itself be too wide."], "structure": {"cell": {"a": 5.758, "c": 4.545}, "sites": [["Na", "2d", "1/3", "2/3", -0.056], ["Pt", "1a", 0, 0, 0], ["O", "6g", 0.0216, 0.3025, 0.247], ["H", "6g", 0.1479, 0.3325, 0.4057]], "relaxed_in": "r²SCAN+rVV10", "starting_structure": "a measured one, of the deuterated compound, from the Crystallography Open Database"}, "values": {"electronic_permittivity": 2.89, "refractive_index": 1.7, "principal_refractive_indices": [1.656, 1.656, 1.789], "birefringence": 0.134, "reflectance_below_the_gap": 0.067, "electronic_polarisability_Å3_per_formula_unit": 12.1, "electronic_permittivity_tensor": [[2.74, 0, 0], [0, 2.74, 0], [0, 0, 3.2]], "born_charges_e": [{"site": "Na", "mean": 1.09, "tensor": [[1.22, 0.01, 0], [-0.01, 1.22, 0], [0, 0, 0.84]]}, {"site": "Pt", "mean": 2.47, "tensor": [[2.19, -0.17, 0], [0.17, 2.19, 0], [0, 0, 3.03]]}, {"site": "O", "mean": -1.27, "tensor": [[-0.78, 0.26, 0.23], [0.18, -1.38, -0.36], [0.21, -0.42, -1.65]]}, {"site": "H", "mean": 0.49, "tensor": [[0.29, 0.06, 0.1], [0.09, 0.32, -0.06], [0.31, -0.1, 0.87]]}]}, "ground_state": {"method": "r²SCAN+rVV10", "program": "dft", "energy_above_hull_meV_per_atom": 0, "magnetic_order": "none"}, "notes_on_the_results": {"notes": ["The remaining notes are on the crystal's structure and ground state.", "Its volume ends 7% smaller than in the measured structure from which it began. The calculation leaves out thermal and zero-point expansion."]}, "run_times": {"this_property": ["HSE06 single point (15 atoms, 24 k-points): 7 s on 16 vCPUs (AMD EPYC).", "HSE06 DFPT permittivity and Born charges with their ground state (15 atoms, 24 k-points, further k-points of its own for the field's response): 27 s on 16 vCPUs (AMD EPYC).", "Together these used 9.1 vCPU-minutes."]}}